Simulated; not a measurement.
{"formula": "Ca2MgPd3As4", "space_group": "P-4m2", "property": "orbital make-up of the electronic states", "method": {"name": "r²SCAN, with Löwdin's projections of the states", "program": "our DFT code", "known_error": "In our tests on 61 crystals, our DFT code and VASP agreed within 0.05 eV on a centre and 1 point on a share nine times in ten, but another choice of orbitals often changes a share by 10 to 60% of itself, and typically moves a centre by 0.1 eV, or by 0.3 for an early metal's d and 0.7 for a metal's p."}, "notes": ["Our DFT code projects the states on free atoms' orbitals, made orthogonal by Löwdin's method, and our own script averages over energy, so counts and shares are approximate.", "A shell's centre is the mean energy of the middle 80% of its filled states, over all its element's atoms, and its marks are the means around their 10% and 90% points. Its count includes its share of the bonds, so a formally empty shell has one too.", "Energies are from the Fermi level, and states are counted down to −12 eV, or −17 for As 4s and As 4p. A shell may have gaps between its marks, so its centre is a mean and needn't be a level. Weight in a distant band can pull a mark far out, and the centre too.", "Densities of states are of both spins, and are converged to about 5%, except beside narrow peaks and in dips. Those at the Fermi level are averaged over about 0.1 eV, so beside a steep edge they take in its tail.", "The rest of the states lies in shells that aren't named, such as most elements' outer s, or in no orbital, as between the atoms. Most metals' empty p shells aren't projected on, so their neighbours' counts and shares take in part of that weight.", "The empty d shell of Ca is projected on for the shares, and not for the counts.", "The d shell of Ca is wide enough to take in part of the neighbours' states, so its weight at the Fermi level can be too high."], "values": {"filled_shells": {"Pd 4d": {"electrons_per_atom": 9.3, "centre_eV": -3.46, "lower_mark_eV": -5.3, "upper_mark_eV": -1.5}, "As 4s": {"electrons_per_atom": 1.7, "centre_eV": -11.26, "lower_mark_eV": -12.9, "upper_mark_eV": -5.0}, "As 4p": {"electrons_per_atom": 4.0, "centre_eV": -3.53, "lower_mark_eV": -6.0, "upper_mark_eV": -0.8}}, "states_at_the_fermi_level_per_eV_per_atom": 0.41, "mean_states_per_eV_per_atom_in_ranges_from_the_fermi_level": {"−1.5 to 0 eV": 0.49, "−0.3 to 0 eV": 0.35, "0 to 0.3 eV": 0.39, "0 to 1.5 eV": 0.23}, "shares_at_the_fermi_level_percent": {"As 4p": 49, "Pd 4d": 30, "Ca 3d": 9, "As 4s": 5, "the rest": 7}, "states_at_the_fermi_level_per_eV_per_atom_of_its_element": {"Ca 3d": 0.18, "Pd 4d": 0.42, "As 4s": 0.047, "As 4p": 0.51}}, "structure": {"cell": {"a": 4.232, "c": 10.941}, "sites": [["Ca", "2g", 0, 0.5, 0.2561], ["Mg", "1a", 0, 0, 0], ["Pd", "1b", 0.5, 0.5, 0], ["Pd", "2g", 0, 0.5, 0.6278], ["As", "1c", 0.5, 0.5, 0.5], ["As", "1d", 0, 0, 0.5], ["As", "2g", 0, 0.5, 0.8541]], "relaxed_in": "r²SCAN", "starting_structure": "a calculated one from the Alexandria database"}, "ground_state": {"method": "r²SCAN", "program": "our DFT code", "energy_above_hull_meV_per_atom": 75, "magnetic_order": "none"}, "notes_on_the_results": {"notes": ["Within 1.5 eV of the Fermi level the density of states, per eV and atom and averaged over about 0.1 eV, is highest (0.74) at −1.40 eV. Within 1.5 eV of the Fermi level it is lowest (0.14) at +1.20 eV."]}, "run_times": {"this_property": ["Our DFT code, r²SCAN single point with density of states, 2 runs (10 atoms, 324 k-points, 1,536-point k-mesh for the density of states): 35 to 41 s each on 16 vCPUs (AMD EPYC).", "Of these, the runs added for the analysis of the shells (methods run: r²SCAN) used 11 vCPU-minutes.", "Of these, the runs added for the analysis of the Fermi level (methods run: r²SCAN) used 9.3 vCPU-minutes.", "A calculation may also rest on runs that weren't added for it."]}}